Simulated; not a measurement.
{"formula": "YGe2NbO8", "space_group": "I-4m2", "property": "relaxed structure and formation energy", "method": {"name": "r²SCAN", "program": "dft", "known_error": "On oxides and halides in our tests, it missed measured formation enthalpies by 0.07 eV per atom and volumes by 1% on average. Its competing phases and elements may have used any of our builds. Put on one zero, their energies agreed within 0.13 meV per atom in nine of ten, but about one magnetic run in fifty ended in another state."}, "notes": ["A learned potential took the relaxation's first steps, and DFT finished it. No distortion of lower symmetry was looked for, except any that an order of spins or orbitals brings, so the crystal may be unstable against one.", "The hull is built from a list of measured and predicted phases of these elements, in the same method. Most of those were relaxed by a learned potential and then loosely by DFT, which in a few left the potential's cell as it was.", "In our tests the cohesive energies of 22 transition metals missed by 0.4 eV per atom on average, and a compound carries its elements' errors in proportion.", "A label such as Ge1 counts that element's sites, in the structure's order.", "Our list of phases has no other structure of this formula, so none was compared.", "In a wide-gap oxide of Ti, V, Nb, Ta, Mo or W, the gap in r²SCAN is typically 0 to 15% below the measured edge of absorption, by our tests."], "structure": {"cell": {"a": 6.78, "c": 6.218}, "sites": [["Y", "2a", 0, 0, 0], ["Ge", "2b", 0, 0, 0.5], ["Ge", "2c", 0, 0.5, 0.25], ["Nb", "2d", 0, 0.5, 0.75], ["O", "8i", 0.1988, 0, 0.3193], ["O", "8i", 0.3242, 0, 0.9543]], "relaxed_in": "r²SCAN", "before_relaxation": {"source": "a calculated one from the Alexandria database", "space_group": "I-4m2", "cell": {"a": 6.87, "c": 6.284}, "sites": [["Y", "2a", 0, 0, 0], ["Ge", "2b", 0, 0, 0.5], ["Ge", "2c", 0, 0.5, 0.25], ["Nb", "2d", 0, 0.5, 0.75], ["O", "8i", 0.1972, 0, 0.3172], ["O", "8i", 0.3246, 0, 0.9549]]}}, "values": {"formation_energy_eV_per_atom": -2.524, "energy_above_hull_meV_per_atom": 117, "cohesive_energy_eV_per_atom": 5.94, "band_gap_eV": 3.37, "gap_is_direct": false, "least_direct_gap_eV": 3.56, "density_g_per_cm3": 5.29, "volume_Å3_per_atom": 11.91, "magnetic_order": "none", "dimensions_of_bonding": 3, "is_polar": false, "nearest_neighbours_Å": {"Ge–O": 1.74, "Nb–O": 2.09, "Y–O": 2.22}, "neighbours": {"Y": "8 O (4 at 2.22 and 4 at 2.40 Å)", "Ge1": "4 O at 1.76 Å [GeO₄ tetrahedron, angles 100 to 114°]", "Ge2": "4 O at 1.74 Å [GeO₄, with angles of 86 and 122°]", "Nb": "8 O (4 at 2.09 and 4 at 2.19 Å) [distorted NbO₈ triangular dodecahedron]", "O1": "1 Ge at 1.76 Å, 1 Nb at 2.09 Å (Ge–O–Nb 152°) and 1 Y at 2.40 Å", "O2": "1 Ge at 1.74 Å, 1 Nb at 2.19 Å and 1 Y at 2.22 Å"}, "shortest_distances_of_other_pairs_Å": {"Y–Ge": 3.11, "Ge–Nb": 3.11, "Y–Nb": 3.73, "Ge–Ge": 3.73}, "lowest_mixture_of_other_formulas": [{"formula": "GeO2", "space_group": "P4_2/mnm", "share_of_atoms": 0.5, "formation_energy_eV_per_atom": -1.818, "structure_is_from": "the Materials Project"}, {"formula": "YNbO4", "space_group": "C2/c", "share_of_atoms": 0.5, "formation_energy_eV_per_atom": -3.463, "structure_is_from": "the Materials Project"}], "energy_above_that_mixture_meV_per_atom": 117}, "notes_on_the_results": {"notes": ["Through its 8 O, Y shares edges with 2 Ge and 4 Nb, and corners with 4 Ge. Through its 4 O, Ge1 shares edges with 2 Y, and corners with 4 Nb. Through its 4 O, Ge2 shares edges with 2 Nb, and corners with 4 Y. Through its 8 O, Nb shares edges with 4 Y and 2 Ge, and corners with 4 Ge.", "The formation energy is relative to hcp Y (ferromagnetic in r²SCAN, unlike the real metal; the moments lower that metal by about 40 meV per Y atom), diamond Ge, bcc Nb and O₂ molecules.", "No moments survive from a start with parallel spins.", "The band gap is indirect, from a point near k = (0, 0, 0.21) to the zone-boundary point k = (0.5, 0.5, 0). The least direct gap lies at Γ. Here k is in the reciprocal axes of the conventional cell."]}, "run_times": {"relaxation_and_ground_state": ["The learned potential PET-MAD, first guess at the structure, which DFT may not use (12 atoms): 11 s on 4 vCPUs (Intel Xeon).", "r²SCAN single point, 2 runs (12 atoms): 11 s (4×4×4 k-mesh, spin-polarised) and 12 s (256 k-points) on 4 vCPUs (AMD EPYC).", "r²SCAN relaxation (12 atoms, 4×4×4 k-mesh, 5 steps): 13 s on 4 vCPUs (AMD EPYC).", "r²SCAN single point with band energies, 2 runs (12 atoms, 4×4×4 k-mesh): 10 s (bands at 17 k-points) and 14 s (bands at 51 k-points) on 4 vCPUs (AMD EPYC).", "Together these used 4.7 vCPU-minutes."]}}